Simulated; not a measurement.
{"formula": "La5ScSe6", "space_group": "C2/m", "property": "plasma frequency and Fermi velocity", "method": {"name": "r²SCAN+rVV10", "program": "The DFT code and BoltzTraP2 26.3.1", "known_error": "In our tests on 28 metals, its plasma frequencies missed the measured ones by 13% in the median and were mostly too high, most of all in the magnets Fe and FeSn, at 1.7 and 2.6 times the measured."}, "notes": ["BoltzTraP2 interpolated the bands from 11144 irreducible k-points. The sums over the Fermi surface are at 300 K, without spin–orbit coupling. The plasma frequency is Drude's, unscreened. All electrons are taken to have one mean free path λ, which isn't calculated. Correlations that make electrons heavier are left out."], "structure": {"cell": {"a": 7.326, "b": 12.689, "c": 7.332, "beta": 109.63}, "sites": [["La", "2a", 0, 0, 0], ["La", "4g", 0, 0.3257, 0], ["La", "4h", 0, 0.1658, 0.5], ["Sc", "2d", 0, 0.5, 0.5], ["Se", "4i", 0.2679, 0, 0.7432], ["Se", "8j", 0.2344, 0.3432, 0.7347]], "relaxed_in": "r²SCAN+rVV10", "starting_structure": "a calculated one from the Alexandria database"}, "values": {"plasma_frequency_eV": 4.49, "rms_fermi_velocity_1e5_m_per_s": 5.62, "resistivity_times_mean_free_path_1e-16_ohm_m2": 14.7, "lowest_plasma_frequency_eV": 4.38, "highest_plasma_frequency_eV": 4.67, "resistivity_times_mean_free_path_along_best_axis_1e-16_ohm_m2": 13.9, "resistivity_times_mean_free_path_along_worst_axis_1e-16_ohm_m2": 15.3}, "ground_state": {"method": "r²SCAN+rVV10", "program": "dft", "energy_above_hull_meV_per_atom": 40, "magnetic_order": "none"}, "notes_on_the_results": {"notes": ["The plasma frequency is 4.67 eV at 12° from [101], 4.41 at 12° from [10−1] and 4.38 along b, with a root mean square of 4.49. On their own k-mesh, these sums have 0.65 states per eV and atom at the Fermi level.", "The resistivity times λ is 13.9 × 10⁻¹⁶ Ω m² at 18° from the normal to the bc plane, 14.9 at 18° from c and 15.3 along b, with a harmonic mean of 14.7."]}, "run_times": {"this_property": ["r²SCAN+rVV10 single point with band energies, 19 runs (12 atoms, 135 k-points): from 23 s (bands at 77 k-points) to 3.2 min (bands at 1,592 k-points) on 16 vCPUs, summing to 32 min.", "BoltzTraP2, band interpolation and Boltzmann transport, 4 runs (12 atoms, 7 bands): from 3 s (77 irreducible k-points) to 9 s (1,411 irreducible k-points) on 4 vCPUs (AMD EPYC), summing to 20 s.", "BoltzTraP2, band interpolation and Boltzmann transport, 2 runs (12 atoms, 7 bands): 43 s (4,069 irreducible k-points) and 6.8 min (11,144 irreducible k-points) on 32 vCPUs (AMD EPYC).", "Together these used 12 vCPU-hours."]}}